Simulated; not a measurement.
{"material": "amorphous As₃₁Ge₁₂Sb₉Se₄₈", "family": "infrared chalcogenide glasses", "design": {"base": "Se", "second": "As", "second_percent": 31, "third": "Sb", "third_percent": 9, "fourth": "Ge", "fourth_percent": 12}, "nominal_atomic_percent": {"As": 31.0, "Ge": 12.0, "Sb": 9.0, "Se": 48.0}, "method": "One cell of this glass, which learned potentials quenched from the melt and DFT then relaxed. One cell's values scatter about the glass's. The melts were cooled under a load, which was chosen to bring six trial glasses near their measured densities. So fast a quench leaves more disorder than a real glass has, and the composition may really crystallise or unmix. VASP then calculated the cells in r²SCAN+rVV10 at one k-point, without spin. A cell counts as relaxed if no force is over 0.15 eV/Å. A learned potential proposes how the ions follow a strain or a field, and directions in which it slides are pinned. That can leave one cell's modulus a fifth too high. The moduli are Voigt's averages, an upper bound. Neighbours are counted within 0.4 Å of the sum of their covalent radii but not across four-membered rings, and their means are over the atoms. The mean bond length averages each kind of bond's median. The formation energy is from the elements' crystals and molecules, whose runs had their own cutoff and k-meshes, with no correction. The electrons' responses are plain r²SCAN's. The spectrum is of independent electrons on a finer mesh, with the empty bands raised by HSE06's shift. Tauc's line is fitted where α is 100,000 to 400,000 per cm. The index is at 1550 nm, from that spectrum alone. The index leaves out the defects' absorption, below the Tauc gap or under 0.25 eV in r²SCAN. A nearly gapless cell's index can be a fifth from the others'.", "check_against_measurements": {"summary": "Against measurements on chalcogenide films and glasses, this method's mean error, and its root-mean-square error in a change, were: density 3% low and 4% (32 cases, and 1 with no value); Young's modulus 14% low and 20% (32 cases); index 7% high and 11% (18 cases); dielectric constant κ 4% high and 24% (8 cases, and 2 with no value); Tauc gap 22% low and 29% (27 cases). Over amorphous materials of all sorts, they were 1% high and 2% for 50 bond lengths, and 1% high and 13% for 53 coordination numbers. Between like materials the Tauc gap did no better than predicting no change. There were too few cases to judge dielectric constant κ. No formation energy or thermal conductivity was compared.", "properties": {"density": {"bar": "met", "least_change_taken_as_resolved": "10%"}, "Young's modulus": {"bar": "missed, with an error in a change of 20%, against a bar of 13% and 44% for predicting no change", "least_change_taken_as_resolved": "22%"}, "refractive index": {"bar": "missed, with an error in a change of 11%, against a bar of 3.5% and 22% for predicting no change", "least_change_taken_as_resolved": "13%"}, "mean bond length": {"bar": "missed, with an error in a change of 2.7% among films, against a bar of 2% and 22% for predicting no change", "least_change_taken_as_resolved": "4%"}, "mean coordination number": {"bar": "missed, with an error in a change of 13% (15% among films), against a bar of 10% and 69% for predicting no change", "least_change_taken_as_resolved": "17%"}}, "failed": {"Tauc gap, between like materials": "an error in a change of 29%, against a bar of 9% and 24% for predicting no change"}}, "atoms_in_the_cell": {"As": 31, "Ge": 12, "Sb": 9, "Se": 48}, "density_g_per_cm3": 4.7, "youngs_modulus_gpa": 15.87, "mean_coordination": 2.68, "mean_bond_length_angstrom": 2.48, "formation_energy_ev_per_atom": -0.079, "bulk_modulus_gpa": 16.86, "shear_modulus_gpa": 5.908, "failures": [], "structure_from_the_learned_potential": {"cubic_cell_side_angstrom": 14.188, "positions_angstrom": {"As": [[11.296, 1.109, 10.806], [2.687, 6.322, 4.6], [4.384, 5.594, 6.304], [4.52, 8.415, 11.764], [5.328, 7.896, 6.323], [0.287, 5.336, 0.23], [7.477, 10.959, 9.091], [3.875, 8.525, 4.397], [11.116, 7.628, 8.344], [2.399, 1.615, 4.253], [3.774, 8.479, 8.177], [2.871, 2.356, 0.538], [12.92, 9.896, 5.674], [2.854, 12.92, 1.644], [1.108, 6.556, 6.513], [0.622, 1.389, 0.985], [1.835, 10.018, 10.906], [0.46, 7.867, 2.939], [0.547, 10.142, 3.976], [6.654, 4.615, 10.891], [0.045, 3.294, 12.968], [2.346, 10.007, 5.65], [1.138, 14.156, 2.937], [10.754, 12.591, 7.691], [11.718, 3.46, 13.13], [3.04, 11.175, 12.793], [2.696, 3.537, 2.699], [2.859, 6.159, 8.217], [9.673, 11.025, 12.026], [0.272, 3.647, 2.167], [1.688, 13.106, 13.636]], "Ge": [[9.593, 13.423, 11.183], [13.753, 11.194, 8.44], [7.851, 2.544, 5.545], [0.55, 1.528, 10.085], [8.781, 10.843, 4.793], [11.696, 0.655, 8.369], [7.024, 4.298, 2.689], [8.344, 13.079, 0.208], [0.214, 9.838, 14.075], [7.184, 10.632, 12.502], [9.975, 6.454, 11.123], [10.115, 13.446, 3.788]], "Sb": [[9.083, 6.316, 0.524], [12.648, 4.511, 4.858], [9.784, 4.12, 8.275], [7.869, 7.617, 4.201], [4.858, 0.662, 3.911], [4.112, 12.68, 7.699], [3.459, 5.894, 12.038], [9.993, 2.411, 1.962], [4.31, 2.513, 8.899]], "Se": [[11.682, 11.373, 9.564], [8.943, 4.354, 11.748], [2.845, 0.975, 10.475], [6.046, 6.408, 2.444], [9.23, 9.278, 6.415], [14.06, 0.909, 7.895], [10.732, 2.191, 6.791], [8.033, 0.386, 12.585], [6.938, 10.006, 3.577], [13.861, 12.123, 0.253], [7.561, 3.118, 0.756], [9.807, 7.892, 2.408], [12.111, 6.28, 10.091], [11.792, 0.79, 3.776], [2.613, 5.964, 0.321], [13.377, 0.175, 11.519], [5.647, 4.947, 13.038], [10.262, 11.694, 0.016], [5.59, 3.157, 4.313], [0.151, 3.83, 10.577], [8.349, 0.067, 2.262], [11.355, 1.341, 14.14], [1.326, 12.062, 9.728], [13.5, 12.209, 6.308], [13.971, 9.177, 11.841], [0.481, 4.231, 6.426], [6.48, 11.646, 0.332], [5.894, 11.648, 10.74], [8.638, 13.293, 8.928], [2.546, 9.544, 0.26], [10.75, 11.214, 3.419], [5.308, 0.76, 7.139], [6.662, 8.3, 12.843], [6.192, 2.234, 10.641], [8.86, 7.455, 9.287], [4.406, 0.558, 1.159], [13.005, 8.581, 1.282], [12.819, 7.065, 4.301], [10.335, 7.852, 12.997], [5.547, 7.848, 9.66], [6.144, 11.127, 7.142], [14.039, 8.962, 7.728], [3.378, 12.201, 5.234], [7.354, 4.104, 7.393], [10.741, 5.883, 6.531], [8.938, 4.399, 4.106], [8.459, 13.131, 5.496], [11.316, 4.795, 0.994]]}}, "structure_relaxed_by_dft": {"cubic_cell_side_angstrom": 14.186, "positions_angstrom": {"As": [[11.232, 1.159, 10.759], [2.75, 6.37, 4.497], [4.235, 5.639, 6.402], [4.469, 8.291, 11.696], [5.344, 7.884, 6.245], [0.292, 5.369, 0.277], [7.574, 10.994, 9.046], [3.92, 8.577, 4.312], [10.99, 7.709, 8.5], [2.203, 1.461, 4.19], [3.848, 8.666, 8.099], [2.747, 2.325, 0.52], [12.86, 9.929, 5.634], [3.107, 12.877, 1.509], [1.07, 6.711, 6.32], [0.699, 1.016, 0.718], [2.11, 9.947, 10.741], [0.424, 7.949, 2.886], [0.552, 10.21, 3.983], [6.662, 4.593, 10.981], [0.148, 3.314, 12.984], [2.322, 9.872, 5.68], [1.175, 13.913, 2.733], [10.761, 12.669, 7.645], [11.792, 3.492, 13.199], [3.299, 11.067, 12.693], [2.521, 3.42, 2.713], [2.684, 6.459, 8.184], [9.608, 10.943, 11.974], [0.12, 3.599, 2.146], [1.885, 13.159, 13.462]], "Ge": [[9.604, 13.372, 11.167], [13.71, 11.202, 8.503], [7.823, 2.546, 5.697], [0.489, 1.606, 10.019], [8.838, 10.87, 4.772], [11.636, 0.769, 8.32], [7.01, 4.256, 2.839], [8.344, 13.034, 0.19], [0.468, 9.751, 13.945], [7.14, 10.527, 12.51], [9.899, 6.449, 11.305], [10.218, 13.462, 3.733]], "Sb": [[9.053, 6.274, 0.721], [13.014, 4.527, 4.422], [9.743, 4.263, 8.331], [7.945, 7.605, 4.395], [4.727, 0.671, 3.934], [4.158, 12.61, 7.874], [3.354, 5.813, 12.108], [9.986, 2.412, 1.963], [4.231, 2.57, 8.909]], "Se": [[11.631, 11.483, 9.605], [8.908, 4.327, 11.951], [2.778, 1.0, 10.445], [6.121, 6.408, 2.581], [9.307, 9.346, 6.427], [13.992, 1.012, 7.816], [10.693, 2.369, 6.783], [7.984, 0.31, 12.553], [6.995, 9.963, 3.613], [14.063, 12.039, 14.115], [7.484, 3.103, 0.866], [9.837, 7.883, 2.531], [12.012, 6.321, 10.25], [11.877, 0.826, 3.762], [2.634, 5.953, 0.412], [13.335, 0.213, 11.427], [5.527, 4.805, 13.082], [10.238, 11.616, 14.156], [5.501, 3.166, 4.432], [0.048, 3.878, 10.546], [8.38, 0.031, 2.247], [11.282, 1.35, 14.076], [1.239, 12.068, 9.862], [13.352, 12.256, 6.369], [0.248, 8.827, 11.746], [0.576, 4.367, 6.383], [6.44, 11.634, 0.311], [5.867, 11.463, 10.688], [8.578, 13.337, 8.944], [2.787, 9.543, 0.258], [10.817, 11.209, 3.386], [5.072, 0.787, 7.109], [6.548, 8.209, 12.894], [6.182, 2.222, 10.574], [8.751, 7.489, 9.53], [4.496, 0.67, 1.165], [13.058, 8.703, 1.157], [12.816, 7.103, 4.239], [10.26, 7.821, 13.192], [5.493, 7.708, 9.588], [6.224, 11.187, 7.098], [13.95, 8.985, 7.714], [3.151, 12.176, 5.502], [7.31, 4.253, 7.398], [10.707, 6.085, 6.721], [8.999, 4.309, 4.152], [8.551, 13.164, 5.448], [11.354, 4.759, 1.118]]}}, "run_times": ["melt and quench on a learned NEP in LAMMPS, and an anneal on PET-MAD-S 1.6, 6 runs (100 atoms): 1,123 to 1,173 s each on 4 vCPUs (AMD EPYC).", "r²SCAN+rVV10 relaxation in VASP, 6 runs (100 atoms): 500 to 1,314 s each on 16 vCPUs (AMD EPYC, Intel Xeon).", "r²SCAN response to a field in VASP, 4 runs (100 atoms): 933 to 2,833 s each on 16 vCPUs (AMD EPYC, Intel Xeon).", "r²SCAN+rVV10 force constants in VASP, 4 runs (100 atoms): 426 to 806 s each on 16 vCPUs (AMD EPYC).", "r²SCAN+rVV10 elastic constants in VASP, 6 runs (100 atoms): 738 to 1,277 s each on 16 vCPUs (AMD EPYC, Intel Xeon).", "HSE06 levels in VASP, 4 runs (100 atoms): 172 to 242 s each on 16 vCPUs (AMD EPYC, Intel Xeon).", "r²SCAN optical spectrum in VASP, 4 runs (100 atoms): 324 to 940 s each on 16 vCPUs (AMD EPYC, Intel Xeon)."]}